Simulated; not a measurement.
{"formula": "Cs3SnS3", "space_group": "C2/c", "property": "relaxed structure and formation energy", "method": {"name": "r²SCAN+rVV10", "program": "dft"}, "notes": ["A learned potential took the relaxation's first steps, and DFT finished it. No distortion of lower symmetry was looked for, except any that an order of spins or orbitals brings, so the crystal may be unstable against one.", "The values with spin–orbit coupling rest on a further run, with no atom moved. All the others leave it out.", "The hull is built from a list of measured and predicted phases of these elements, in the same method. Most of those were relaxed by a learned potential and then loosely by DFT, which in a few left the potential's cell as it was.", "A label such as Cs1 counts that element's sites, in the structure's order.", "The formation energy is relative to bcc Cs, grey Sn and orthorhombic S₈.", "The gap in r²SCAN+rVV10 is typically 20 to 30% too narrow, by our tests."], "caution": "Some of these results are doubtful; see the notes after them.", "values": {"formation_energy_eV_per_atom": -1.268, "energy_above_hull_meV_per_atom": 0, "cohesive_energy_eV_per_atom": 3.42, "band_gap_eV": 2.44, "gap_is_direct": true, "least_direct_gap_eV": 2.44, "density_g_per_cm3": 4.11, "volume_Å3_per_atom": 35.45, "magnetic_order": "none", "formation_energy_with_spin_orbit_eV_per_atom": -1.268, "band_gap_with_spin_orbit_eV": 2.44, "least_direct_gap_with_spin_orbit_eV": 2.44, "dimensions_of_bonding": 3, "is_polar": false, "nearest_neighbours_Å": {"Sn–S": 2.39, "Cs–S": 3.4}, "neighbours": {"Cs1": "6 S (2 at 3.40, 2 at 3.53 and 2 at 3.54 Å)", "Cs2": "6 S (2 at 3.40, 2 at 3.49 and 2 at 3.68 Å)", "Cs3": "7 S at 3.62 to 3.91 Å and 1 Cs at 3.92 Å", "Cs4": "7 S at 3.47 to 4.32 Å, 2 Cs at 3.96 and 4.09 Å and 2 Sn at 4.01 and 4.07 Å [distorted CsS₇ pentagonal bipyramid; 1 more S at 5.00 Å]", "Sn": "3 S (1 at 2.39 and 2 at 2.42 Å) and 1 Sn at 2.85 Å [SnS₃, with angles of 109 and 112°]", "S1": "1 Sn at 2.39 Å and 6 Cs at 3.40 to 3.71 Å", "S2": "1 Sn at 2.42 Å and 7 Cs at 3.40 to 3.99 Å", "S3": "1 Sn at 2.42 Å and 7 Cs (6 at 3.52 to 3.71 and 1 at 4.32 Å)"}, "lowest_mixture_of_other_formulas": [{"formula": "Cs4SnS4", "space_group": "P-43n", "share_of_atoms": 0.964, "formation_energy_eV_per_atom": -1.29, "structure_is_by_analogy": true}, {"formula": "Sn", "share_of_atoms": 0.036}], "energy_above_that_mixture_meV_per_atom": -25}, "structure": {"cell": {"a": 16.356, "b": 13.026, "c": 9.387, "beta": 97.01}, "sites": [["Cs", "4e", 0, 0.078, 0.25], ["Cs", "4e", 0, 0.4039, 0.25], ["Cs", "8f", 0.0976, 0.3081, 0.6285], ["Cs", "8f", 0.216, 0.0317, 0.6725], ["Sn", "8f", 0.1709, 0.2596, 0.047], ["S", "8f", 0.0801, 0.1349, 0.9252], ["S", "8f", 0.1196, 0.4297, 0.9808], ["S", "8f", 0.1793, 0.2316, 0.3031]], "relaxed_in": "r²SCAN+rVV10", "before_relaxation": {"source": "a guess, made by putting other elements into another crystal's structure, and relaxing or resizing it with learned potentials", "space_group": "C2/c", "cell": {"a": 16.408, "b": 13.538, "c": 9.585, "beta": 96.23}, "sites": [["Cs", "4e", 0, 0.0814, 0.25], ["Cs", "4e", 0, 0.4167, 0.25], ["Cs", "8f", 0.0927, 0.2593, 0.623], ["Cs", "8f", 0.2437, 0.0052, 0.7329], ["Sn", "8f", 0.1695, 0.2516, 0.0401], ["S", "8f", 0.0955, 0.1095, 0.9406], ["S", "8f", 0.1014, 0.4004, 0.9492], ["S", "8f", 0.1752, 0.247, 0.2937]]}}, "notes_on_the_results": {"notes": ["The crystal's relaxation moved far from the starting structure.", "No moments survive from a start with parallel spins.", "The band gap is direct, at a point near k = (1.04, 0.02, −0.27). Here k is in the reciprocal axes of the conventional cell."], "on_the_method": {"known_error": "On compounds with a large volume per atom in our tests, it missed measured formation enthalpies by 0.06 eV per atom and volumes by 1.7% on average. Its competing phases and elements may have used any of our builds. Put on one zero, their energies agreed within 0.13 meV per atom in nine of ten, but about one magnetic run in fifty ended in another state."}}, "run_times": {"relaxation_and_ground_state": ["The learned potential PET-MAD, first guess at the structure, which DFT may not use (28 atoms): 12 s on 4 vCPUs (AMD EPYC).", "r²SCAN+rVV10 single point (28 atoms, 12 k-points, spin-polarised): 18 s on 16 vCPUs (Intel Xeon).", "r²SCAN+rVV10 single point (28 atoms, 9 k-points): 21 s on 4 vCPUs (Intel Xeon).", "r²SCAN+rVV10 relaxation, 2 runs (28 atoms): 10 s (48 k-points, 2 steps) and 19 s (12 k-points, 8 steps) on 16 vCPUs.", "r²SCAN+rVV10 single point with band energies, 3 runs (28 atoms, 12 k-points): from 16 s (bands at 47 k-points) to 2.2 min (bands at 68 k-points) on 16 vCPUs, summing to 3.5 min.", "r²SCAN+rVV10+SOC single point with band energies (28 atoms, 9 k-points, bands at 14 k-points): 60 s on 16 vCPUs (Intel Xeon).", "Together these used 86 vCPU-minutes."]}}